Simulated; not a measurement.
{"formula": "CsNdNb2O7", "space_group": "Pmc2_1", "property": "refractive index and optical absorption", "method": {"name": "r²SCAN by independent particles, moved to HSE06's gap, without excitons, local fields, phonons or spin–orbit coupling", "program": "our DFT code"}, "notes": ["The 4f electrons of Nd are held in the core, so every transition from or to them is missing, and the real crystal can absorb light below these onsets.", "The onsets share the error of HSE06's gap. In our tests on 35 oxides of early transition metals to which it gave over 4 eV, HSE06's gap was always wider than the measured one, mostly an edge of absorption, by 1.0 eV on average.", "Coordinates of k are in the reciprocal axes of the conventional cell.", "The remaining notes are on the crystal's structure and ground state.", "Nd is calculated as trivalent, with its 4f electrons held in the core, so their moment and levels are left out. Its PAW file is pslibrary's, regenerated with an added f projector that was set by agreement with VASP.", "The gap in r²SCAN is usually too narrow, but the 4f levels that are left out, above all Pr's and Tb's, can really lie inside a wide gap, and make the real one narrower still."], "structure": {"cell": {"a": 11.315, "b": 5.441, "c": 5.48}, "sites": [["Cs", "2a", 0, 0.2378, 0], ["Nd", "2b", 0.5, 0.2502, 0.0234], ["Nb", "4c", 0.2985, 0.249, 0.4875], ["O", "2b", 0.5, 0.1774, 0.4601], ["O", "4c", 0.1445, 0.2993, 0.4954], ["O", "4c", 0.3098, 0.0531, 0.1742], ["O", "4c", 0.3556, 0.4674, 0.7571]], "relaxed_in": "r²SCAN", "starting_structure": "a measured one from the Crystallography Open Database"}, "values": {"refractive_index_at_long_wavelengths": 2.03, "electronic_permittivity": 4.11, "refractive_index_at_589_nm": 2.07, "refractive_index_at_589_nm_by_polarisation": {"along a": 2.1, "along b": 2.08, "along c": 2.05}, "birefringence_at_long_wavelengths": 0.058, "birefringence_at_589_nm": 0.055, "abbe_number": 32, "onset_of_direct_absorption_at_1_per_μm_eV": 4.24, "onset_above_band_gap_eV": 0.17, "onset_of_direct_absorption_at_10_per_μm_eV": 5.23, "direct_absorption_at_589_nm_per_μm": 0, "efficiency_of_an_ideal_solar_cell_0.5_μm_thick_by_direct_absorption_percent": 0.0}, "ground_state": {"method": "r²SCAN", "program": "our DFT code", "energy_above_hull_meV_per_atom": 13, "magnetic_order_without_4f_moments": "none"}, "notes_on_the_results": {"notes": ["Every transition is moved up by 1.07 eV, which makes the least direct gap 4.11 eV, as in HSE06. The band gap in HSE06 is 4.07 eV, and without phonons nothing is absorbed between the two.", "The transition across r²SCAN's least direct gap, at the zone-boundary point k = (0.5, 0, 0), is weak: its Kane energy 2|p|²/m is 0.03 eV, as a mean over polarisations (0.07 along a, 0.00 along b and 0.02 along c). That is summed over the 2 transitions within about 0.03 eV of the lowest. The first transition at that point whose mean Kane energy is 1 eV or more lies 0.94 eV higher.", "Some polarisation reaches 1 per μm at 4.20 eV, and at 5.00 eV all of them do, a spread of 0.80 eV. By axis, it is first reached at 5.00 eV along a, 4.20 eV along b and 4.20 eV along c.", "Up to 11 eV, the mean ε₂, smoothed, has peaks of 6.1 at 7.4 eV and 5.3 at 10.0 eV."], "on_the_method": {"known_error": "We have no test with 4f electrons held in the core, and in our tests on 54 other crystals with direct gaps over 1.2 eV, it missed the refractive index measured below the gap by 3% on average."}}, "run_times": {"this_property": ["Our DFT code, HSE06 single point with band energies (22 atoms, 18 k-points, bands at 6 k-points): 2.1 min on 16 vCPUs (AMD EPYC).", "Our DFT code, r²SCAN single point with independent-particle optics, 2 runs (22 atoms, 48 k-points): 48 s (1 k-point for the optics, 66 empty bands) and 13 min (101 empty bands) on 4 vCPUs (AMD EPYC).", "Together these used 91 vCPU-minutes."]}}